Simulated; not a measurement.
{"formula": "Ca2Ni6SiB", "space_group": "R-3m", "property": "orbital make-up of the electronic states", "method": {"name": "r²SCAN, with Löwdin's projections of the states", "program": "our DFT code", "known_error": "In our tests on 61 crystals, our DFT code and VASP agreed within 0.05 eV on a centre and 1 point on a share nine times in ten, but another choice of orbitals often changes a share by 10 to 60% of itself, and typically moves a centre by 0.1 eV, or by 0.3 for an early metal's d and 0.7 for a metal's p."}, "notes": ["Our DFT code projects the states on free atoms' orbitals, made orthogonal by Löwdin's method, and our own script averages over energy, so counts and shares are approximate.", "A shell's centre is the mean energy of the middle 80% of its filled states, over all its element's atoms, and its marks are the means around their 10% and 90% points. Its count includes its share of the bonds, so a formally empty shell has one too.", "Energies are from the Fermi level, and states are counted down to −12 eV, or −17 for Si 3p and B 2p. A shell may have gaps between its marks, so its centre is a mean and needn't be a level. Weight in a distant band can pull a mark far out, and the centre too.", "Densities of states are of both spins, and are converged to about 5%, except beside narrow peaks and in dips. Those at the Fermi level are averaged over about 0.1 eV, so beside a steep edge they take in its tail.", "The rest of the states lies in shells that aren't named, such as most elements' outer s, or in no orbital, as between the atoms. Most metals' empty p shells aren't projected on, so their neighbours' counts and shares take in part of that weight.", "The empty d shell of Ca is projected on for the shares, and not for the counts.", "The d shell of Ca is wide enough to take in part of the neighbours' states, so its weight at the Fermi level can be too high."], "values": {"filled_shells": {"Ni 3d": {"electrons_per_atom": 8.9, "centre_eV": -1.9, "lower_mark_eV": -3.5, "upper_mark_eV": -0.8}, "Si 3p": {"electrons_per_atom": 3.5, "centre_eV": -3.67, "lower_mark_eV": -5.7, "upper_mark_eV": -1.1}, "B 2p": {"electrons_per_atom": 3.0, "centre_eV": -4.04, "lower_mark_eV": -5.7, "upper_mark_eV": -0.9}}, "states_at_the_fermi_level_per_eV_per_atom": 0.45, "mean_states_per_eV_per_atom_in_ranges_from_the_fermi_level": {"−1.5 to 0 eV": 1.53, "−0.3 to 0 eV": 0.47, "0 to 0.3 eV": 0.46, "0 to 1.5 eV": 0.43}, "shares_at_the_fermi_level_percent": {"Ni 3d": 57, "B 2p": 10, "Ca 3d": 9, "Si 3p": 7, "the rest": 17}, "states_at_the_fermi_level_per_eV_per_atom_of_its_element": {"Ca 3d": 0.2, "Ni 3d": 0.43, "Si 3p": 0.31, "B 2p": 0.44}}, "structure": {"cell": {"a": 5.429, "c": 16.41}, "sites": [["Ca", "6c", 0, 0, 0.2833], ["Ni", "18h", 0.1484, 0.8516, 0.1123], ["Si", "3a", 0, 0, 0], ["B", "3b", 0, 0, 0.5]], "relaxed_in": "r²SCAN", "starting_structure": "a calculated one from the Alexandria database"}, "ground_state": {"method": "r²SCAN", "program": "our DFT code", "energy_above_hull_meV_per_atom": 51, "magnetic_order": "none"}, "notes_on_the_results": {"notes": ["Within 1.5 eV of the Fermi level the density of states, per eV and atom and averaged over about 0.1 eV, is highest (2.64) at −1.20 eV. It stays above half of that from −2.12 to −0.63 eV, which reaches beyond those 1.5 eV. Within 1.5 eV of the Fermi level it is lowest (0.31) at +0.85 eV."]}, "run_times": {"this_property": ["Our DFT code, r²SCAN single point with density of states, 2 runs (10 atoms, 8×8×8 k-mesh, 15×15×15 k-mesh for the density of states): 22 to 25 s each on 16 vCPUs (AMD EPYC).", "Of these, the runs added for the analysis of the shells (methods run: r²SCAN) used 5.9 vCPU-minutes.", "Of these, the runs added for the analysis of the Fermi level (methods run: r²SCAN) used 6.7 vCPU-minutes.", "A calculation may also rest on runs that weren't added for it."]}}